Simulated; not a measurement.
{"formula": "Nb6Zn7", "space_group": "R-3m", "property": "vacancy", "of": {"defect": "Zn vacancy", "site": ["Zn", "3a", 0, 0, 0], "charge": 0}, "method": {"name": "r²SCAN supercell, relaxed in a fixed cell", "program": "dft", "known_error": "In 25 pure metals the vacancy's energy was 0.3 eV from the measured one on average and up to 1.1 eV off; no alloy or metallic compound was checked, and of magnetic compounds only two oxides, whose O vacancies were 0.3 and 0.9 eV too high."}, "notes": ["It is in a supercell of 52 atoms that repeats every 10.1 Å.", "In the compound the chemical potential of Zn is at most its element's, and wherever it is lower, the vacancy costs less by as much.", "An element's sites are numbered in the order in which the structure lists them."], "structure": {"cell": {"a": 5.049, "c": 27.27}, "sites": [["Nb", "6c", 0, 0, 0.1648], ["Nb", "6c", 0, 0, 0.3508], ["Nb", "6c", 0, 0, 0.4554], ["Zn", "3a", 0, 0, 0], ["Zn", "18h", 0.1641, 0.8359, 0.7419]], "relaxed_in": "r²SCAN", "starting_structure": "a calculated one from the Materials Project"}, "values": {"formation_energy_with_its_atom_put_in_its_element_eV": 2.33, "the_same_with_no_atom_moved_eV": 2.53, "element_as": "hcp Zn (space group P6_3/mmc)", "change_of_net_moment_muB": 0.0}, "ground_state": {"method": "r²SCAN", "program": "dft", "energy_above_hull_meV_per_atom": 0, "magnetic_order": "none"}, "notes_on_the_results": {"notes": ["Of the sites that DFT relaxed, the cheapest is Zn1.", "Relaxing moves the nearest atoms: 6 Zn by 0.11 Å inwards; 6 Nb by 0.04 Å outwards.", "A learned potential (PET-OMat) gave DFT its first guesses, and found no other low minimum by pushing the atoms around this vacancy. Also relaxed: Zn2, 0.24 eV higher (its largest move is Zn's 0.12 Å). That comparison is only on the relaxation's coarser k-points."]}, "run_times": {"this_property": ["The learned potential PET-OMat, relaxations of a supercell with a vacancy (51 atoms, 2 defect positions): 23 s on 16 vCPUs (AMD EPYC).", "r²SCAN relaxation in a fixed cell, 3 runs (25 k-points): from 11 s (51 atoms, 5 steps) to 34 s (52 atoms, 4 steps) on 16 vCPUs (AMD EPYC), summing to 78 s.", "r²SCAN single point, 8 runs: from 11 s (51 atoms, 25 k-points) to 85 s (51 atoms, 25 k-points, spin-polarised) on 16 vCPUs (AMD EPYC), summing to 5.1 min.", "r²SCAN single point (13 atoms, 100 k-points): 8 s on 4 vCPUs (AMD EPYC).", "Together these used 1.8 vCPU-hours.", "Its runs, timed or not, include those on the perfect crystal, but not any shared ones behind its element's energy."]}}